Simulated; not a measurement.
{"formula": "Cu2HgSiSe4", "space_group": "Pmn2_1", "property": "point defect", "of": {"defect": "Al on Si's site"}, "method": {"name": "r²SCAN supercell at one k-point, searched from several starting structures in PBEsol, corrected for its size, and set against HSE06's band edges", "program": "VASP 6.6.1, with our DFT code for the band edges and the permittivity, and pydefect 0.10.1 for the correction", "known_error": "Twenty-four acceptors' levels were 0.26 eV from measured ones on average, and mostly too deep; formation energies were 0.5 eV off for Schottky and Frenkel pairs, nearly all in halides, and a like calculation of neutral oxygen vacancies was 0.8 eV off."}, "notes": ["Only the nearest neighbours are listed, so longer bonds may be left out.", "The remaining notes are on the crystal's structure and ground state.", "The ground state's two gaps alone don't show whether spin–orbit coupling has inverted the bands.", "r²SCAN puts Cu's and Ag's filled d levels too high, so such a compound's gap is typically 0.6 to 1.1 eV too narrow, and can close."], "caution": "Some of these results are doubtful; see the notes after them.", "structure": {"cell": {"a": 8.035, "b": 6.81, "c": 6.589}, "sites": [["Cu", "4b", 0.2517, 0.1738, 0], ["Hg", "2a", 0, 0.6493, 0.002], ["Si", "2a", 0, 0.3214, 0.4939], ["Se", "2a", 0, 0.2886, 0.8426], ["Se", "2a", 0, 0.6492, 0.4066], ["Se", "4b", 0.2268, 0.1574, 0.3642]], "relaxed_in": "r²SCAN", "starting_structure": "a calculated one from the Materials Project"}, "values": {"host_band_gap_eV": 1.05, "stable_charges": [0, -1], "transition_levels": [{"charges": "0/-1", "above_valence_band_eV": 0.04, "below_conduction_band_eV": 1.01, "kind": "shallow acceptor"}], "formation_energy_with_fermi_level_at_valence_band_top_eV": {"0": 0.77, "-1": 0.8}, "formation_energy_with_fermi_level_in_mid_gap_eV": 0.28, "growth_for_these_energies": {"favours_the_defect": "most", "chemical_potentials_from_elements_at_0_K_eV": {"Al": -1.92, "Si": -0.62}, "in_equilibrium_with": ["solid Cu₃SiSe₄ from OQMD", "solid CuHg₂AlSe₄ from Alexandria"]}}, "ground_state": {"method": "r²SCAN", "program": "our DFT code", "energy_above_hull_meV_per_atom": 0, "magnetic_order": "none"}, "notes_on_the_results": {"notes": ["Charges from +1 to −1 were calculated, in a supercell of 48 atoms whose images lie 9.5 Å apart. There, at one mean-value k-point, away from Γ, VASP relaxed six defect structures with PBEsol, and then, with r²SCAN, the best at each charge that the defect held. A relaxation stops, often at its first step in the second functional, once it is predicted to gain under 4 meV more in the first or 8 meV in the second, and that gain is counted. One that runs out of steps may have up to 50 meV left. The size correction (after Kumagai and Oba) uses a static permittivity of 11.8 to 17.4 by axis, from our DFT code's perturbation theory with r²SCAN. That functional gives this crystal a direct gap of only 0.30 eV, so the permittivity is a rough one, from a coarse k-mesh that avoids the points of high symmetry.", "Aligned by the mean electrostatic potential, HSE06's valence-band top lies 0.58 eV below r²SCAN's, and its conduction-band bottom 0.16 eV above r²SCAN's, whose gap is 0.31 eV with the supercell's settings. These values leave out spin–orbit coupling, which narrows the ground state's gap by 0.02 eV. Unless it is said below, a deep level stays put while those edges move, so its depth changes by that edge's shift.", "The level (0/−1) is shallow: no deeper state of its hole was found by a search that began in PBEsol, and a hydrogen-like model with a calculated band mass of 0.55 free-electron masses binds it by roughly 0.037 eV.", "At a charge of −1, it has 4 Se at 2.38 Å, where Si had 4 Se at 2.30 Å.", "With the Fermi level less than 0.24 eV below the conduction-band bottom its energy is below zero, so it would form until it had pushed the Fermi level back."]}, "run_times": {"this_property": ["Our DFT code, HSE06 single point with band energies (16 atoms, 54 k-points, bands at 1 k-point): 3.5 min on 16 vCPUs (AMD EPYC).", "Our DFT code, r²SCAN single point with band energies (16 atoms, 54 k-points, bands at 4 k-points): 27 s on 4 vCPUs (AMD EPYC).", "Our DFT code, r²SCAN DFPT permittivity and Born charges with their ground state (16 atoms, 36 k-points): 6.0 min on 16 vCPUs (AMD EPYC).", "Our DFT code, r²SCAN DFPT Γ-point phonons with their ground state (16 atoms, 36 k-points): 62 min on 16 vCPUs (AMD EPYC).", "pydefect, finite-size charge corrections, 5 runs: 2 to 3 s each on 4 vCPUs, summing to 12 s.", "Its runs, timed or not, include those on the perfect crystal, and any on an element, but not those behind its hull of competing phases."]}}